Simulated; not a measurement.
{"formula": "Sc4C2P", "space_group": "Cmcm", "property": "plasma frequency and Fermi velocity", "method": {"name": "r²SCAN", "program": "The DFT code and BoltzTraP2 26.3.1", "known_error": "In our tests on 28 metals, its plasma frequencies missed the measured ones by 13% in the median and were mostly too high, most of all in the magnets Fe and FeSn, at 1.7 and 2.6 times the measured."}, "notes": ["BoltzTraP2 interpolated the bands from 430 irreducible k-points. The sums over the Fermi surface are at 300 K, without spin–orbit coupling. The plasma frequency is Drude's, unscreened. All electrons are taken to have one mean free path λ, which isn't calculated. Correlations that make electrons heavier are left out.", "These are the figures of the magnetic order that is given, and can change much with that order.", "The remaining notes are on the crystal's structure and ground state.", "r²SCAN can give a metal moments that are too large, or that the real one lacks, and can choose the wrong order."], "caution": "Some of these results are doubtful; see the notes after them.", "structure": {"cell": {"a": 3.46, "b": 11.111, "c": 11.426}, "sites": [["Sc", "4a", 0, 0, 0], ["Sc", "4c", 0, 0.4368, 0.25], ["Sc", "8f", 0, 0.264, 0.6082], ["C", "8f", 0, 0.3659, 0.0605], ["P", "4c", 0, 0.1119, 0.25]], "relaxed_in": "r²SCAN", "starting_structure": "a calculated one from the Open Quantum Materials Database"}, "values": {"plasma_frequency_eV": 1.16, "rms_fermi_velocity_1e5_m_per_s": 2.18, "resistivity_times_mean_free_path_1e-16_ohm_m2": 95.8, "lowest_plasma_frequency_eV": 0.27, "highest_plasma_frequency_eV": 1.44, "resistivity_times_mean_free_path_along_best_axis_1e-16_ohm_m2": 58.6, "resistivity_times_mean_free_path_along_worst_axis_1e-16_ohm_m2": null}, "ground_state": {"method": "r²SCAN", "program": "dft", "energy_above_hull_meV_per_atom": 0, "magnetic_order": "antiferromagnetic", "kind_of_order_is_decided_in_this_method": false}, "notes_on_the_results": {"notes": ["The plasma frequency is 1.44 eV along a, 1.39 along b and 0.27 along c, with a root mean square of 1.16. On their own k-mesh, these sums have 0.17 states per eV and atom at the Fermi level.", "The resistivity times λ is 58.6 × 10⁻¹⁶ Ω m² along a, 73.3 along b and 1600 along c, with a harmonic mean of 95.8. A product of over 999 isn't given as a value, since it is only rough, and the k-mesh's noise can make it far too low.", "In this method it has few carriers, whose number rests on a slight overlap of the bands, so these figures are only rough.", "The remaining notes are on the crystal's structure and ground state.", "The magnetic order is undecided, since the lowest states are too close to rank with confidence."]}, "run_times": {"this_property": ["r²SCAN single point with band energies, 5 runs (14 atoms, 450 k-points, spin-polarised): from 40 s (bands at 68 k-points) to 85 s (bands at 430 k-points) on 16 vCPUs (AMD EPYC), summing to 5.9 min.", "BoltzTraP2, band interpolation and Boltzmann transport, 3 runs (14 atoms): from 3 s (10 bands, 68 irreducible k-points) to 5 s (12 bands, 430 irreducible k-points) on 4 vCPUs (AMD EPYC), summing to 12 s.", "Together these used 95 vCPU-minutes."]}}